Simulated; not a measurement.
{"formula": "Li3BO3", "space_group": "P2_1/c", "property": "refractive index and optical absorption", "method": {"name": "r²SCAN by independent particles, moved to HSE06's gap, without excitons, local fields, phonons or spin–orbit coupling", "program": "dft", "known_error": "In our tests on 54 crystals with direct gaps over 1.2 eV, it missed the refractive index measured below the gap by 3% on average, while Abbe numbers were about a quarter too high, and absorption near the edge was often only half the measured."}, "notes": ["The onsets share the error of HSE06's gap. In our tests on 19 crystals other than halides to which it gave over 6 eV, HSE06 missed the measured gap, mostly an edge of absorption, by 0.65 eV on average, and was usually too narrow.", "The remaining notes are on the crystal's structure and ground state.", "The gap in r²SCAN is typically 20 to 30% too narrow, by our tests."], "structure": {"cell": {"a": 3.24, "b": 9.143, "c": 8.272, "beta": 101}, "sites": [["Li", "4e", 0.0087, 0.2324, 0.4826], ["Li", "4e", 0.2239, 0.0231, 0.8879], ["Li", "4e", 0.4076, 0.5729, 0.8671], ["B", "4e", 0.302, 0.1861, 0.2458], ["O", "4e", 0.1363, 0.1736, 0.7215], ["O", "4e", 0.2725, 0.0935, 0.1118], ["O", "4e", 0.4728, 0.1375, 0.4015]], "relaxed_in": "r²SCAN", "starting_structure": "a measured one from the Crystallography Open Database"}, "values": {"refractive_index_at_long_wavelengths": 1.57, "electronic_permittivity": 2.48, "refractive_index_at_589_nm": 1.59, "refractive_index_at_589_nm_by_polarisation": {"at 7° from a": 1.55, "along b": 1.59, "nearly perpendicular to the ab plane": 1.61}, "birefringence_at_long_wavelengths": 0.059, "birefringence_at_589_nm": 0.061, "abbe_number": 72, "onset_of_direct_absorption_at_1_per_μm_eV": 7.93, "onset_above_band_gap_eV": 0.66, "onset_of_direct_absorption_at_10_per_μm_eV": 8.66, "direct_absorption_at_589_nm_per_μm": 0, "efficiency_of_an_ideal_solar_cell_0.5_μm_thick_by_direct_absorption_percent": 0.0}, "ground_state": {"method": "r²SCAN", "program": "dft", "energy_above_hull_meV_per_atom": 0, "magnetic_order": "none"}, "notes_on_the_results": {"notes": ["Every transition is moved up by 1.14 eV, which makes the least direct gap 7.27 eV, as in HSE06. That is also its band gap.", "The transition across r²SCAN's least direct gap, at Γ, is forbidden or nearly so: its Kane energy 2|p|²/m is under 0.01 eV. The first transition at that point whose mean Kane energy is 1 eV or more lies 0.85 eV higher.", "Direct absorption that is under 1 per μm, but can still matter in a thick piece, begins at the least direct gap of 7.27 eV.", "Some polarisation reaches 1 per μm at 7.75 eV, and at 8.30 eV all of them do, a spread of 0.55 eV. The first polarisation lies at 13° from c and the last at 8° from a, 59° apart.", "Up to 14 eV, the mean ε₂, smoothed, has a peak of 4.3 at 10.5 eV."]}, "run_times": {"this_property": ["HSE06 single point with band energies (28 atoms, 20 k-points, bands at 6 k-points): 11 s on 16 vCPUs (AMD EPYC).", "r²SCAN single point with independent-particle optics (28 atoms, 81 k-points, 67 empty bands): 4.9 min on 4 vCPUs (AMD EPYC).", "r²SCAN single point with independent-particle optics (28 atoms, 81 k-points, 1 k-point for the optics, 47 empty bands): 5 s on 16 vCPUs (AMD EPYC).", "Together these used 24 vCPU-minutes."]}}